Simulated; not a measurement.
{"formula": "Cr4SnSe8", "space_group": "F-43m", "property": "magnetocrystalline anisotropy and orbital moments", "method": {"name": "r²SCAN with spin–orbit coupling, by second variation with a local stand-in for r²SCAN's exchange–correlation kernel in the spins' response", "program": "dft", "known_error": "We haven't tested its orbital moments against measurements."}, "notes": ["These values belong to the calculated collinear order, which may well not be the real one, and another order would have others.", "Orbital moments are means over a site's atoms, within atomic spheres, in second variation, and positive where parallel to the atom's spin.", "The finest k-mesh has 125 points, with 168 empty bands and a smearing of 0.1 eV.", "An element's sites are numbered as they come in the structure.", "The remaining notes are on the crystal's structure and ground state.", "Without a U, r²SCAN can turn an insulating sulfide or selenide with moments into a metal, as r²SCAN did GaV₄S₈ in our tests, though most such metals had no gap in HSE06 either.", "r²SCAN can give a metal moments that are too large, or that the real one lacks, and can choose the wrong order."], "caution": "The crystal's structure or ground state is in some doubt; see the notes after the results.", "values": {"anisotropy_constant_MJ_per_m3": null, "spin_magnetisation_T": 0.45, "orbital_moments_μB": {"spins along a": {"Cr": -0.006, "Se1": 0.003, "Se2": 0.008}}}, "structure": {"cell": {"a": 10.675}, "sites": [["Cr", "16e", 0.3836, 0.3836, 0.3836], ["Sn", "4a", 0, 0, 0], ["Se", "16e", 0.1392, 0.1392, 0.1392], ["Se", "16e", 0.6156, 0.6156, 0.6156]], "relaxed_in": "r²SCAN", "starting_structure": "a calculated one, made by putting other elements into a structure from the Materials Project or the Crystallography Open Database and relaxing it with the learned potential PET-OMat"}, "ground_state": {"method": "r²SCAN", "program": "dft", "energy_above_hull_meV_per_atom": 5, "magnetic_order": "ferromagnetic", "kind_of_order_is_decided_in_this_method": false}, "notes_on_the_results": {"notes": ["Spin–orbit coupling is added to the collinear state by second variation. In r²SCAN the spin moments within atomic spheres are Cr 2.92, Sn 0.03, Se1 −0.06, Se2 −0.16 μB.", "The crystal and its order are cubic, so to second order in the coupling no direction is favoured. The fourth-order constant that is left isn't calculated. In a metal it is usually some hundredths of a MJ/m³, but can be much more where an atom has a large orbital moment.", "The remaining notes are on the crystal's structure and ground state.", "The magnetic order is undecided, since the lowest states are too close to rank with confidence.", "Spin–orbit coupling takes the ground state's density of states at the Fermi level from 0.14 to 0.00 per eV per atom."]}, "run_times": {"this_property": ["r²SCAN single point with force-theorem magnetic anisotropy (13 atoms, 5×5×5 k-mesh, spin-polarised): 2.1 min on 4 vCPUs (AMD EPYC)."]}}